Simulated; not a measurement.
{"material": "amorphous SiO₂/largely crystalline HfO₂ with an oxide layer of 75% P and 25% Zr", "family": "dipole layers between amorphous silica and largely crystalline hafnia", "design": {"dopant": "Zr", "codopant": "P", "share": 75}, "added_cations_1e14_per_cm2": {"P": 5.44, "Zr": 1.81}, "method": "Learned potentials made this structure. NEP89 quenched the two films, and PET-MAD relaxed them, and then, with every mass set to 25 u, melted the middle of the stack at 5000 K, held it at 3200 K for 4.5 ps, cooled it to 1400 K in 9 ps and then to 100 K, and relaxed it. r²SCAN at 500 eV (PAW, Γ point, dipole correction) then relaxed it for up to 12 steps, towards 0.12 eV/Å. Atoms tagged 0 stayed where the potentials put them, and those tagged 2 moved as one body. The undoped stacks' and crystalline oxides' values were calculated beforehand in the DFT code, with the same PAW files. A threshold shift is the vacuum step of a blank, which is the same stack with a layer of HfO₂, less this stack's. In trials with P alone, no chain of bonds joined the silica to the hafnia in 3 of 16 cells. The shift of such a cell is that of two separate faces with the oxide between them, and not of a bonded gate stack.", "check_against_measurements": "This method missed its check: for six elements, differences between mean shifts were 0.32 V off, where 0.25 was allowed and predicting no change gives 0.44. That supports a large change's direction, and not its size. The other quantities are unchecked. No measured shift was compared for P. No measured shift was compared for Zr.", "limits": "There is no silicon channel, gate metal or fixed charge, and the layer was put at the interface by hand. The potentials have no explicit long-range electrostatics. PET-MAD's energies favour large dipoles more than r²SCAN's do, so it probably exaggerates differences between layers. The slab's free faces can set its gap. The melt's height is fixed by an assumed volume for each oxide, which the added thickness mostly repeats.", "note": "This is one small glass. Its step scatters from glass to glass by 0.6 to 1.2 V, depending on the layer, so only the mean of many is a prediction. A state's shares are as the DFT code divides it among the atoms, and another division would give other shares.", "zero_of_the_shifts": "The blank only adds HfO₂ to HfO₂, which should shift nothing, yet its vacuum step lies 0.26 ± 0.05 V from that of the stack with no layer, for an unknown cause. So the zero of these shifts is unsure by about that much, and those from the blank were mostly more negative than the measured ones.", "threshold_shift_of_all_cells_V": {"mean": -0.471, "standard_error": 0.108, "cells": 128, "mean_from_the_stack_with_no_layer": -0.206}, "r2SCAN": {"vacuum_step_hafnia_less_silica_eV": -0.442, "slab_gap_eV": 4.163, "highest_filled_state_shares": {"O": 0.95, "Si": 0.0, "Hf": 0.05, "P": 0.0, "Zr": 0.0}, "lowest_empty_state_shares": {"O": 0.43, "Si": 0.0, "Hf": 0.56, "P": 0.0, "Zr": 0.01}, "threshold_shift_V": -0.012, "largest_force_left_eV_per_angstrom": 0.139, "dopants": {"P": {"effective_coordination_number": 3.96, "oxygen_bond_angstrom": 1.536, "share_of_its_oxygens_on_Si": 0.04, "share_of_its_oxygens_on_Hf": 0.65}, "Zr": {"effective_coordination_number": 4.56, "oxygen_bond_angstrom": 2.03, "share_of_its_oxygens_on_Si": 0.4, "share_of_its_oxygens_on_Hf": 0.0}}, "Si_O_Si_bridges": 45, "oxygens_on_one_Si": 6, "O_O_bonds": 0}, "structure_from_the_learned_potentials": {"cell_angstrom": [10.5, 10.5, 30.0], "elements": "O O Si Si Si O O O Si O O Si O O Si O Si O Si Si O O O O O Si O Si O O O O Si O Si Si O O Si O O O O Si O O O O O O Si O O Si O O O O O O Si O Si O Si Si O O O Si Si O O O O O O O Hf O O Hf O Hf O Hf Hf O Hf O Hf Hf O O Hf O O O Hf O O O O O O Hf O O Hf O O Hf O O Hf O Hf O Hf O Hf Hf Hf O Hf O Hf O O O Hf O O O O O O O O O Hf O O Hf P O O O O O O O P O Zr O O P O O O O P O O P O O Zr O P", "tags": "111000111001100110111010000111100000001000100111101011110011111010111000221111211121221112211211222122211221112111112111122122111212121122111112111111111111111111111111111", "positions_angstrom": [[5.046, 9.348, 10.661], [9.65, 0.947, 10.309], [0.87, 6.375, 10.901], [5.177, 0.056, 6.778], [10.236, 8.836, 7.164], [8.065, 0.122, 8.477], [4.297, 4.275, 14.185], [1.647, 2.422, 10.326], [6.38, 2.65, 11.215], [1.141, 4.42, 7.557], [4.697, 5.555, 5.597], [1.246, 3.266, 11.684], [7.938, 2.983, 10.998], [2.021, 5.082, 5.192], [1.091, 3.98, 5.991], [1.732, 7.66, 11.405], [4.75, 9.109, 12.253], [6.965, 6.523, 6.74], [9.134, 10.111, 9.567], [4.846, 4.776, 9.421], [1.107, 6.335, 9.299], [5.476, 10.496, 8.341], [8.129, 6.864, 9.131], [4.266, 1.364, 6.379], [8.49, 2.088, 6.748], [3.159, 6.142, 5.723], [2.283, 10.496, 5.407], [5.153, 0.256, 9.88], [1.281, 4.898, 11.467], [10.243, 2.815, 12.062], [5.234, 6.117, 10.246], [9.384, 10.019, 6.368], [2.674, 8.983, 5.921], [4.204, 9.258, 6.498], [2.622, 1.268, 6.391], [8.585, 3.684, 6.404], [8.774, 4.814, 7.585], [2.877, 6.382, 7.31], [2.26, 1.082, 9.614], [6.706, 0.15, 6.171], [2.934, 7.616, 5.039], [1.292, 8.655, 6.752], [1.734, 10.205, 10.35], [8.154, 0.487, 6.899], [1.854, 2.555, 5.812], [8.562, 9.058, 10.638], [3.236, 4.701, 9.234], [5.473, 0.123, 15.96], [5.364, 3.567, 10.383], [9.471, 7.399, 6.971], [5.798, 4.136, 13.724], [7.084, 4.106, 5.813], [7.296, 7.142, 11.596], [9.069, 1.893, 11.497], [6.231, 1.129, 10.715], [5.728, 9.969, 13.187], [10.009, 3.853, 5.558], [5.543, 4.683, 7.961], [0.706, 9.682, 12.801], [9.816, 6.706, 11.174], [8.496, 7.438, 10.596], [6.125, 5.174, 12.572], [1.812, 9.264, 11.687], [2.164, 1.002, 7.951], [5.846, 6.495, 11.699], [2.068, 5.464, 8.373], [2.109, 2.875, 13.002], [3.825, 1.153, 9.966], [6.112, 2.674, 12.925], [8.352, 6.4, 7.603], [6.032, 5.204, 6.487], [10.206, 9.215, 8.744], [9.373, 3.305, 23.316], [1.868, 10.166, 22.698], [7.681, 9.35, 18.373], [9.947, 7.518, 18.229], [3.818, 0.54, 17.659], [1.688, 8.653, 17.722], [3.31, 8.566, 23.146], [9.113, 1.237, 17.283], [7.465, 4.375, 21.292], [8.929, 8.579, 19.729], [9.952, 8.649, 24.961], [5.937, 3.517, 22.316], [1.898, 1.571, 24.622], [3.079, 1.529, 22.96], [5.958, 10.08, 18.03], [5.095, 5.683, 22.107], [2.645, 3.491, 14.785], [4.127, 3.348, 23.112], [8.685, 1.386, 23.112], [0.691, 0.027, 21.001], [0.335, 8.383, 20.674], [6.809, 4.722, 23.857], [6.076, 0.028, 21.979], [6.507, 1.397, 18.58], [9.764, 6.999, 23.075], [7.211, 7.712, 24.888], [5.935, 6.586, 23.936], [2.276, 10.39, 19.731], [9.878, 10.14, 22.821], [1.503, 3.521, 22.823], [1.979, 8.617, 24.776], [6.76, 2.09, 23.285], [5.852, 5.756, 19.408], [0.624, 6.892, 24.536], [1.722, 6.781, 22.838], [2.276, 1.828, 21.147], [6.188, 7.085, 20.989], [2.488, 4.924, 21.18], [1.891, 4.996, 24.846], [3.648, 1.443, 19.673], [9.144, 3.283, 19.508], [7.691, 4.527, 17.381], [8.407, 1.441, 19.244], [8.082, 6.746, 19.977], [8.718, 5.209, 23.077], [7.373, 8.916, 21.144], [0.667, 3.444, 20.826], [1.823, 3.503, 16.74], [1.452, 6.519, 20.696], [3.022, 5.142, 23.137], [0.51, 3.354, 24.517], [3.315, 6.27, 16.188], [8.381, 8.509, 23.482], [9.894, 1.389, 24.804], [3.219, 8.716, 19.201], [10.26, 5.224, 21.217], [9.735, 10.45, 19.612], [7.378, 10.302, 23.48], [4.533, 6.158, 17.88], [9.914, 5.18, 24.857], [0.027, 0.858, 15.244], [5.395, 8.357, 22.699], [7.449, 6.799, 22.513], [2.884, 6.696, 19.069], [3.94, 6.732, 24.198], [4.306, 10.49, 23.384], [1.185, 2.237, 18.922], [7.635, 1.075, 21.11], [7.923, 4.877, 19.411], [3.109, 8.069, 21.147], [4.894, 10.04, 19.894], [0.686, 10.239, 24.41], [2.019, 6.475, 15.438], [2.963, 10.206, 15.45], [4.91, 1.777, 21.258], [1.167, 4.628, 18.978], [4.88, 7.511, 12.49], [3.365, 3.294, 18.748], [0.879, 6.534, 16.555], [10.218, 1.761, 21.498], [9.078, 1.04, 15.793], [3.857, 1.986, 15.514], [1.128, 9.695, 14.721], [4.829, 8.21, 18.057], [1.668, 5.272, 14.587], [3.999, 0.608, 16.111], [1.95, 7.759, 14.645], [8.241, 10.276, 15.334], [8.357, 0.927, 12.579], [5.2, 4.298, 17.062], [1.875, 3.448, 18.265], [6.766, 4.365, 15.029], [8.278, 2.137, 15.07], [0.458, 7.931, 17.195], [6.22, 6.399, 16.536], [3.207, 9.554, 12.484], [7.05, 0.717, 13.992], [10.375, 8.747, 16.045], [6.494, 4.894, 16.489]]}, "structure_after_r2SCAN": {"cell_angstrom": [10.5, 10.5, 30.0], "elements": "O O Si Si Si O O O Si O O Si O O Si O Si O Si Si O O O O O Si O Si O O O O Si O Si Si O O Si O O O O Si O O O O O O Si O O Si O O O O O O Si O Si O Si Si O O O Si Si O O O O O O O Hf O O Hf O Hf O Hf Hf O Hf O Hf Hf O O Hf O O O Hf O O O O O O Hf O O Hf O O Hf O O Hf O Hf O Hf O Hf Hf Hf O Hf O Hf O O O Hf O O O O O O O O O Hf O O Hf P O O O O O O O P O Zr O O P O O O O P O O P O O Zr O P", "tags": "111000111001100110111010000111100000001000100111101011110011111010111000221111211121221112211211222122211221112111112111122122111212121122111112111111111111111111111111111", "positions_angstrom": [[4.962, 9.268, 10.6], [9.636, 0.948, 10.309], [0.806, 6.363, 10.861], [5.177, 0.056, 6.778], [10.236, 8.836, 7.164], [8.065, 0.122, 8.477], [4.183, 4.395, 13.847], [1.614, 2.41, 10.319], [6.326, 2.591, 11.134], [1.141, 4.42, 7.557], [4.697, 5.555, 5.597], [1.183, 3.268, 11.663], [7.877, 2.945, 10.912], [2.021, 5.082, 5.192], [1.091, 3.98, 5.991], [1.642, 7.654, 11.379], [4.653, 9.021, 12.191], [6.965, 6.523, 6.74], [9.135, 10.113, 9.565], [4.821, 4.752, 9.398], [1.084, 6.35, 9.263], [5.476, 10.496, 8.341], [8.094, 6.877, 9.117], [4.266, 1.364, 6.379], [8.49, 2.088, 6.748], [3.159, 6.142, 5.723], [2.283, 10.496, 5.407], [5.102, 0.198, 9.873], [1.224, 4.885, 11.388], [10.17, 2.841, 12.025], [5.222, 6.097, 10.193], [9.384, 10.019, 6.368], [2.674, 8.983, 5.921], [4.204, 9.258, 6.498], [2.622, 1.268, 6.391], [8.585, 3.684, 6.404], [8.774, 4.814, 7.585], [2.877, 6.382, 7.31], [2.23, 1.074, 9.614], [6.706, 0.15, 6.171], [2.934, 7.616, 5.039], [1.292, 8.655, 6.752], [1.684, 10.191, 10.306], [8.154, 0.487, 6.899], [1.854, 2.555, 5.812], [8.571, 9.064, 10.633], [3.214, 4.685, 9.227], [5.196, 0.094, 15.782], [5.306, 3.505, 10.312], [9.471, 7.399, 6.971], [5.7, 4.126, 13.537], [7.084, 4.106, 5.813], [7.22, 7.233, 11.56], [9.013, 1.894, 11.475], [6.197, 1.052, 10.695], [5.644, 9.889, 13.098], [10.009, 3.853, 5.558], [5.543, 4.683, 7.961], [0.598, 9.709, 12.715], [9.749, 6.672, 11.146], [8.454, 7.451, 10.583], [6.219, 5.134, 12.429], [1.733, 9.255, 11.644], [2.164, 1.002, 7.951], [5.824, 6.479, 11.644], [2.068, 5.464, 8.373], [2.029, 2.893, 12.989], [3.791, 1.113, 9.982], [6.0, 2.636, 12.816], [8.352, 6.4, 7.603], [6.032, 5.204, 6.487], [10.206, 9.215, 8.744], [8.96, 3.088, 23.116], [1.455, 9.949, 22.497], [7.194, 8.932, 18.059], [9.566, 7.335, 17.955], [3.541, 0.636, 17.441], [1.29, 8.524, 17.474], [2.897, 8.349, 22.946], [8.907, 1.1, 17.266], [7.031, 4.121, 21.057], [8.47, 8.341, 19.427], [9.539, 8.433, 24.761], [5.529, 3.271, 22.141], [1.485, 1.354, 24.422], [2.666, 1.312, 22.759], [5.596, 9.939, 17.821], [4.69, 5.473, 21.909], [2.597, 3.676, 14.697], [3.714, 3.131, 22.912], [8.272, 1.17, 22.911], [0.278, -0.254, 20.794], [-0.054, 8.15, 20.429], [6.396, 4.505, 23.656], [5.646, -0.195, 21.787], [6.322, 1.163, 18.414], [9.351, 6.783, 22.875], [6.798, 7.496, 24.687], [5.522, 6.369, 23.736], [1.824, 10.218, 19.471], [9.466, 9.924, 22.621], [1.09, 3.305, 22.622], [1.566, 8.4, 24.576], [6.355, 1.888, 23.148], [5.464, 5.656, 19.178], [0.212, 6.675, 24.336], [1.309, 6.564, 22.637], [1.828, 1.607, 20.974], [5.766, 6.884, 20.804], [2.094, 4.723, 20.98], [1.478, 4.78, 24.645], [3.169, 1.31, 19.462], [8.89, 3.172, 19.324], [7.322, 4.374, 17.261], [8.139, 1.314, 19.209], [7.733, 6.53, 19.876], [8.305, 4.992, 22.877], [6.878, 8.733, 20.85], [0.279, 3.239, 20.613], [1.621, 3.478, 16.576], [1.05, 6.302, 20.473], [2.609, 4.925, 22.937], [0.097, 3.137, 24.316], [2.954, 5.911, 15.885], [7.968, 8.292, 23.282], [9.481, 1.172, 24.604], [2.806, 8.55, 18.992], [9.868, 5.019, 21.027], [9.275, 10.178, 19.443], [6.965, 10.086, 23.28], [4.174, 6.044, 17.657], [9.502, 4.963, 24.657], [-0.235, 0.792, 15.196], [4.982, 8.14, 22.499], [7.037, 6.602, 22.318], [2.517, 6.526, 18.818], [3.527, 6.516, 23.997], [3.893, 10.273, 23.184], [1.003, 2.124, 18.698], [7.205, 0.901, 20.978], [7.603, 4.704, 19.256], [2.713, 7.876, 20.935], [4.438, 9.902, 19.616], [0.273, 10.022, 24.21], [1.676, 6.373, 15.177], [2.693, 10.306, 15.258], [4.469, 1.555, 21.069], [0.788, 4.518, 18.792], [4.792, 7.424, 12.444], [3.084, 3.293, 18.645], [0.546, 6.401, 16.297], [9.76, 1.526, 21.165], [8.832, 0.972, 15.775], [3.731, 2.044, 15.27], [0.876, 9.673, 14.652], [4.355, 8.094, 17.746], [1.301, 5.25, 14.239], [3.762, 0.677, 15.905], [1.756, 7.736, 14.55], [7.981, 10.229, 15.288], [8.28, 0.954, 12.564], [4.85, 4.189, 16.779], [1.621, 3.412, 18.094], [6.582, 4.276, 14.896], [8.044, 2.093, 15.091], [0.076, 7.781, 16.933], [5.923, 6.291, 16.362], [3.131, 9.503, 12.433], [6.883, 0.696, 13.903], [10.013, 8.599, 15.78], [6.186, 4.79, 16.32]]}, "run_times": ["melt and quench of 2 cells with the learned potential PET-MAD, 64 runs (171 atoms): 2,041 to 5,690 s each on 4 vCPUs (AMD EPYC, Intel Xeon).", "r²SCAN relaxation, 128 runs (171 atoms): 149 to 889 s each on 16 vCPUs (AMD EPYC, Intel Xeon).", "HSE06 single point, 4 runs (171 atoms): 454 to 640 s each on 16 vCPUs (AMD EPYC, Intel Xeon)."]}